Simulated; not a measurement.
{"formula": "ScPt6Sn", "space_group": "P4/mmm", "property": "electric field gradients and quadrupole couplings", "method": {"name": "r²SCAN", "program": "dft", "known_error": "These runs use's own PAW data, which differ from the ground state's."}, "notes": ["The gradients are for atoms at rest. Vzz is the tensor's principal value of largest size. A coupling is the size of eQVzz/h, for the isotope's tabulated quadrupole moment Q (Stone, IAEA, INDC(NDS)-0833, 2021). A site's number counts its element's sites in the structure's order.", "Spin–orbit coupling is left out, which can move the gradients at and beside Pt and Sn. In our tests it moved some heavy elements' by next to nothing, and Bi's in Bi₂Se₃ by over half."], "caution": "Some of these results are doubtful; see the notes after them.", "structure": {"cell": {"a": 3.998, "c": 8.021}, "sites": [["Sc", "1a", 0, 0, 0], ["Pt", "1c", 0.5, 0.5, 0], ["Pt", "1d", 0.5, 0.5, 0.5], ["Pt", "4i", 0, 0.5, 0.2456], ["Sn", "1b", 0, 0, 0.5]], "relaxed_in": "r²SCAN", "starting_structure": "a calculated one from the Alexandria database"}, "values": {"sites": {"Sc": {"Vzz_1e21_V_per_m2": 0.06, "asymmetry": 0.0, "isotope": "45Sc", "quadrupole_coupling_size_MHz": 0.301, "highest_NQR_line_MHz": 0.065}, "Pt1": {"Vzz_1e21_V_per_m2": -8.76, "asymmetry": 0.0, "Vzz_axis": "along c"}, "Pt2": {"Vzz_1e21_V_per_m2": -14.5, "asymmetry": 0.0, "Vzz_axis": "along c"}, "Pt3": {"Vzz_1e21_V_per_m2": -12.0, "asymmetry": 0.07, "Vzz_axis": "at right angles to c"}, "Sn": {"Vzz_1e21_V_per_m2": 1.66, "asymmetry": 0.0}}}, "ground_state": {"method": "r²SCAN", "program": "dft", "energy_above_hull_meV_per_atom": 0, "magnetic_order": "none"}, "notes_on_the_results": {"notes": ["By Löwdin's projections in the DFT code, Pt1's d orbitals hold 8.98 electrons, and dxy + dx²−y² − (dxz + dyz)/2 − dz² is +0.06, with z along the axis of Vzz; Pt2's d orbitals hold 9.06 electrons, and dxy + dx²−y² − (dxz + dyz)/2 − dz² is +0.02, with z along the axis of Vzz; Pt3's d orbitals hold 9.02 electrons, and dxy + dx²−y² − (dxz + dyz)/2 − dz² is +0.05, with z along the axis of Vzz. These counts move charge from anions to cations, so they compare only between sites with like neighbours, and to about 0.03 electron. A positive imbalance makes Vzz more positive, but uneven p orbitals, which aren't counted, often outweigh it.", "The gradient at Pt1, Pt2 and Pt3 is what is left of large parts that cancel.", "At Sc and Sn, a coarser mesh of k-points may change the gradient by up to a quarter, or by 0.04 × 10²¹ V/m² where it is small.", "We haven't compared a gradient at Pt1, Pt2 and Pt3 with measurement, so the known error doesn't cover it."]}, "run_times": {"this_property": ["r²SCAN single point with electric field gradients (8 atoms, 3,072 k-points): 2.4 min on 4 vCPUs (Intel Xeon).", "r²SCAN single point with electric field gradients on a coarser k-mesh as a check (8 atoms, 1,440 k-points): 73 s on 4 vCPUs (Intel Xeon).", "r²SCAN single point (8 atoms, 648 k-points): 28 s on 4 vCPUs (AMD EPYC).", "Together these used 16 vCPU-minutes."]}}